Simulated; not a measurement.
{"formula": "YHfNi", "space_group": "P4/nmm", "property": "electric field gradients and quadrupole couplings", "method": {"name": "r²SCAN", "program": "our DFT code", "known_error": "In our tests on 74 crystals, 83 quadrupole couplings of various elements lay typically 10% from the measured ones, and within 25% four times in five, though small ones can be far off."}, "notes": ["The gradients are for atoms at rest. Vzz is the tensor's principal value of largest size. A coupling is the size of eQVzz/h, for the isotope's tabulated quadrupole moment Q (Stone, IAEA, INDC(NDS)-0833, 2021).", "Spin–orbit coupling is left out, which can move the gradients at and beside Hf. In our tests it moved some heavy elements' by next to nothing, and Bi's in Bi₂Se₃ by over half.", "The gradient at Ni is less sure than the known error says. In our repeats of gradients over 0.3 × 10²¹ V/m² that passed our other checks, our DFT code's and VASP's sizes differed by over a quarter at 17 of 48 sites of Ni and 12 of 44 of Ir, against 4% of all others."], "caution": "Some of these results are doubtful; see the notes after them.", "structure": {"origin_choice": 2, "cell": {"a": 4.495, "c": 6.38}, "sites": [["Y", "2c", 0.25, 0.25, 0.3826], ["Hf", "2a", 0.75, 0.25, 0], ["Ni", "2c", 0.25, 0.25, 0.8046]], "relaxed_in": "r²SCAN", "starting_structure": "a calculated one from the Alexandria database"}, "values": {"sites": {"Y": {"Vzz_1e21_V_per_m2": -1.9, "asymmetry": 0.0}, "Hf": {"Vzz_1e21_V_per_m2": 10.1, "asymmetry": 0.0, "Vzz_axis": "along c", "isotope": "177Hf", "quadrupole_coupling_size_MHz": 820, "highest_NQR_line_MHz": 176}, "Ni": {"Vzz_1e21_V_per_m2": -2.29, "asymmetry": 0.0, "isotope": "61Ni", "quadrupole_coupling_size_MHz": 8.96, "highest_NQR_line_MHz": 4.48}}}, "ground_state": {"method": "r²SCAN", "program": "our DFT code", "energy_above_hull_meV_per_atom": 18, "magnetic_order": "none"}, "notes_on_the_results": {"notes": ["At Y and Ni, a coarser mesh of k-points may change the gradient by up to a quarter, or by 0.04 × 10²¹ V/m² where it is small."]}, "run_times": {"this_property": ["Our DFT code, r²SCAN single point with electric field gradients (6 atoms, 2,916 k-points): 18 s on 16 vCPUs (AMD EPYC).", "Our DFT code, r²SCAN single point with electric field gradients (6 atoms, 1,372 k-points): 26 s on 4 vCPUs (AMD EPYC).", "Together these used 6.5 vCPU-minutes."]}}